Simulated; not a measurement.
{"title": "an adsorbed PdF taking F from the terrace, and leaving as PdF₂, on Pd(111) with 1 F on the cell's terrace", "sort": "a metal adatom's uptake of a ligand, and its desorption", "process": "chemical etching, by neutral molecules or atoms in a vacuum, with no ions, light or solvent", "equation": "*PdF + *F → PdF₂(g)", "notation": "A star marks an atom or group that is bound to the metal, and (g) one molecule in the gas. The adatom is written with every ligand that touches it, whether or not that also touches the terrace.", "surface": "Pd(111), with one Pd adatom as *PdF, and 1 further F on the terrace in each cell (1.0 per nm²). A learned potential relaxed 240 arrangements, and DFT 3 of the lowest that have just those ligands on the adatom, a further F near it and a whole terrace. The lowest that kept those ligands and the terrace in DFT is used, and another form may be lower.", "series": [{"series": "A metal's adatom takes a ligand from the terrace and desorbs (the element that it takes: F; the atoms of that element that it already has: 1; its other ligands, which are O atoms: 0; the atoms of that element on the cell's terrace: 1)", "what_changes": "the metal and its face", "here": "Pd on Pd(111)"}, {"series": "A metal's adatom takes a ligand from the terrace and desorbs (the metal and its face: Pd on Pd(111); the atoms of that element that it already has: 1; its other ligands, which are O atoms: 0; the atoms of that element on the cell's terrace: 1)", "what_changes": "the element that it takes", "here": "F"}, {"series": "A metal's adatom takes a ligand from the terrace and desorbs (the metal and its face: Pd on Pd(111); the element that it takes: F; its other ligands, which are O atoms: 0; the atoms of that element on the cell's terrace: 1)", "what_changes": "the atoms of that element that it already has", "here": 1}, {"series": "A metal's adatom takes a ligand from the terrace and desorbs (the metal and its face: Pd on Pd(111); the element that it takes: F; the atoms of that element that it already has: 1; its other ligands, which are O atoms: 0)", "what_changes": "the atoms of that element on the cell's terrace", "here": 1}], "method": {"slab": "The slab was cut from the bulk crystal, with 4 atomic layers. The lowest 2 are held at the bulk's places. For this record DFT relaxed all but the 32 held atoms of the slab's 67 (Pd₆₅F₂), in a periodic cell of 11.00 by 11.00 Å at 120° (1.05 nm²) that is 22.5 Å high.", "dft": "Plane-wave PAW DFT, with a cutoff of 570 eV (around which the plane waves fade out), a 3×3 mesh of k-points shifted from Γ by 0.5 and 0.5 of a step, Gaussian smearing of 0.2 eV and a dipole correction. Each gas is one molecule in a box, at the same cutoff. Structures were converged on r²SCAN+rVV10's own forces, to 0.03 eV/Å unless a doubt says otherwise, by our optimiser, in which a learned potential only chooses the next point. Each energy is then a single point with a search for lower electronic states, magnetic ones included. That search keeps the metal's magnetic order.", "search": "Paths were searched with the potential PET-MAD (PET-MAD-S 1.6, learned from r²SCAN without spin), with D3(BJ) added. From 2 choices of reacting atoms it relaxed 95 poses with the bonds half made, tried to climb from 2 of them to saddles, and drove the bonds from 10 other starts, and found 10 paths, repeats included. The choices were of these sorts: with F pulled along the terrace; with F pulled off the terrace. 3 of the lowest paths were then tried in DFT. The record gives the lowest, preferring those without side reactions. Each saddle has a negative curvature in DFT, and was followed down on both sides. A lower path, or another reaction altogether, may exist. Beside those counts, a second search from 22 new starts, with another learned potential, offered DFT one further path.", "zero_point_terms": "They are harmonic, from the vibrations of 8 atoms at and around the reacting bonds, with all the others held."}, "known_errors": ["This sort of step hasn't been checked against measurements. In a related check of 14 measured bonds of H, O, Cl and I atoms to metals, r²SCAN+rVV10 overbound by a mean 12% (28% in the four with a halogen), where RPBE erred by 5%.", "In 25 such steps whose site and path were searched again, from other seeds and harder, the barrier moved by a mean 0.09 eV (16%). It fell by 0.1 to 0.2 eV in four, and rose by 0.1 to 0.5 eV in six. ", "Energies are electronic ones, extrapolated to no smearing, with no zero-point, thermal or entropy terms and no spin–orbit coupling. They hold for this slab and coverage, and the slab's size wasn't varied for this case.", "The adatom stands for one that a step edge, an ion or earlier etching has supplied, and the cost of making it isn't included. Real metals often etch through a thicker reacted layer, or as dimers and trimers, which weren't calculated."], "doubts": ["The leaving molecule has an open shell, for which semilocal DFT without spin–orbit coupling is less sure. That bears only on the energies to the gas.", "Some of these results are doubtful; see the notes after them."], "reacting_bonds": {"mechanism_searched": "The adatom binds one more F, which may also stay bound to the terrace. The path ends at the adsorbed PdF₂, if that has a minimum, and the desorption is then given only as an energy.", "bonds_to_form": ["Pd65–F67"], "bonds_free_to_break_or_stay": ["Pd54–F67", "Pd50–F67"]}, "outcome": "One saddle was found on the path. The step's largest rise is from the path's end to the products apart. The barrier's saddle is that of the approach across the terrace, with the new bond's atoms still 2.9 Å apart. At the path's end the new ligand is on 1 terrace atom.", "values": [{"quantity": "barrier", "definition": "The energy of the saddle less that of the surface before the step.", "eV": {"r²SCAN+rVV10": 0.01, "rev-vdW-DF2": 0.0, "RPBE": -0.01}, "agreement": "The slab's 2 methods with dispersion span 0.01 eV.", "zero_point_term_to_add_eV": {"r²SCAN+rVV10": -0.01}}, {"quantity": "reverse barrier", "definition": "The energy of the saddle less that of the path's end.", "eV": {"r²SCAN+rVV10": 0.72, "rev-vdW-DF2": 0.78, "RPBE": 0.8}, "agreement": "The slab's 2 methods with dispersion span 0.06 eV, or 8% of r²SCAN+rVV10's value.", "zero_point_term_to_add_eV": {"r²SCAN+rVV10": -0.03}}, {"quantity": "largest rise", "definition": "Each method's own largest rise from one state to a later one, between the reactants and the products, among the states that it calculated. In r²SCAN+rVV10 it's from the path's end to the products apart.", "eV": {"r²SCAN+rVV10": 3.54, "rev-vdW-DF2": 3.06, "RPBE": 1.93}, "agreement": "The slab's 2 methods with dispersion span 0.48 eV, or 14% of r²SCAN+rVV10's value.", "zero_point_term_to_add_eV": {"r²SCAN+rVV10": -0.03}}, {"quantity": "reaction energy", "definition": "The energy of the products apart less that of the surface before the step. It's negative where the step releases energy. The surface after was relaxed from this path's end, and may not be in its lowest form.", "eV": {"r²SCAN+rVV10": 2.83, "rev-vdW-DF2": 2.27, "RPBE": 1.11}, "agreement": "The slab's 2 methods with dispersion agree on the sign, and span 0.56 eV, or 20% of r²SCAN+rVV10's value. RPBE, without dispersion, has the same sign as r²SCAN+rVV10.", "zero_point_term_to_add_eV": {"r²SCAN+rVV10": -0.01}}, {"quantity": "reaction energy before anything leaves", "definition": "The energy of the path's end less that of the surface before the step. The path's end may not be the adsorbed product's lowest form.", "eV": {"r²SCAN+rVV10": -0.7, "rev-vdW-DF2": -0.79, "RPBE": -0.82}, "zero_point_term_to_add_eV": {"r²SCAN+rVV10": 0.03}}, {"quantity": "desorption energy of what leaves", "definition": "The energy of the products apart less that of the path's end. It includes the surface's relaxation afterwards, and no barrier to it was searched for. The path's end may not be the adsorbed product's lowest form.", "eV": {"r²SCAN+rVV10": 3.54, "rev-vdW-DF2": 3.06, "RPBE": 1.93}, "agreement": "The slab's 2 methods with dispersion agree on the sign, and span 0.48 eV, or 14% of r²SCAN+rVV10's value. RPBE, without dispersion, has the same sign as r²SCAN+rVV10.", "zero_point_term_to_add_eV": {"r²SCAN+rVV10": -0.03}}], "rate_constants": {"about": "log₁₀ of rates in s⁻¹ over one saddle at one site, by harmonic transition-state theory. Each takes its method's energies, and r²SCAN+rVV10's quantum vibrations of the atoms that the zero-point terms cover, with those under 50 cm⁻¹ raised to that. The spread is that of the methods with dispersion. It isn't the whole error, since tunnelling, other paths, anharmonic motion and the other atoms' entropy are left out. None is given where a barrier is too low for the theory, or from a molecule that the method binds by under 3kT. They haven't been checked against measurements, and aren't rates of growth or etching.", "tables": [{"of": "Backwards from the path's end over the saddle.", "rates": [{"celsius": 25, "log10_per_second": {"r²SCAN+rVV10": 1.2, "rev-vdW-DF2": 0.0, "RPBE": -0.3}, "spread_in_decades": 1.2}, {"celsius": 250, "log10_per_second": {"r²SCAN+rVV10": 6.3, "rev-vdW-DF2": 5.6, "RPBE": 5.4}, "spread_in_decades": 0.7}, {"celsius": 600, "log10_per_second": {"r²SCAN+rVV10": 9.0, "rev-vdW-DF2": 8.6, "RPBE": 8.5}, "spread_in_decades": 0.4}]}]}, "notes": ["A separate search found no form of the adsorbed product that lies more than 0.05 eV below the path's end in r²SCAN+rVV10.", "In rev-vdW-DF2 the atoms' moments differ much from r²SCAN+rVV10's in the surface before the step, the saddle, the path's end and the surface after the step.", "In RPBE the atoms' moments differ much from r²SCAN+rVV10's in the surface before the step, the saddle, the path's end and the surface after the step."], "states": {"about": "All of these are r²SCAN+rVV10's, unless a key names another method. An atom's number is its place in the cell, and a bonded neighbour is any atom within about 1.3 times the sum of the covalent radii, which at a saddle can be a mere contact. Energies count from the surface before the step, with any arriving gas far away. An imaginary wavenumber is from DFT's curvature along a direction that the optimiser's model gave, so its size is a lower limit. Atoms' moments are Hirshfeld's. Where a molecule has no bound empty level, its LUMO is a state of its box. A d band's centre is taken from 10 eV below the Fermi level to 5 eV above. The dipole is the whole cell's, and is positive where its positive end is on top.", "in_order": [{"state": "the surface before the step", "is": "a minimum", "energy_eV": 0.0, "lengths_Å": {"Pd65–F67": 3.25, "Pd54–F67": 2.26, "Pd50–F67": 2.25}, "bonded_neighbours_Å": {"Pd50": "F67 2.25, 9 Pd at 2.70 to 2.88", "Pd54": "F67 2.26, 9 Pd at 2.69 to 2.88", "Pd65": "F66 2.08, Pd52 2.54, Pd53 2.54, Pd49 2.80", "F67": "Pd49 2.23, Pd50 2.25, Pd54 2.26"}, "bader_charges_e": {"Pd50": 0.14, "Pd54": 0.14, "Pd65": 0.4, "F67": -0.65}, "moments_muB": {"cell": 27.05, "Pd50": 0.44, "Pd54": 0.45, "Pd65": 0.63, "F67": 0.09}, "work_function_eV": 5.5, "d_band_centres_from_the_fermi_level_eV": {"Pd50": -2.01, "Pd54": -2.02, "Pd65": -1.73}, "cell's_moment_by_method_muB": {"r²SCAN+rVV10": 27.0, "rev-vdW-DF2": 0.0, "RPBE": 0.0}, "dipole_e_Å": -0.13}, {"state": "the path's start", "is": "a minimum", "energy_eV": 0.0, "lengths_Å": {"Pd65–F67": 3.22, "Pd54–F67": 2.26, "Pd50–F67": 2.26}}, {"state": "the saddle", "is": "a saddle", "energy_eV": 0.01, "lengths_Å": {"Pd65–F67": 2.93, "Pd54–F67": 2.26, "Pd50–F67": 2.43}, "angles_deg": {"Pd54–F67–Pd65": 98, "Pd50–F67–Pd65": 140}, "imaginary_wavenumber_per_cm": 81, "bonded_neighbours_Å": {"Pd50": "9 Pd at 2.72 to 2.85", "Pd54": "F67 2.26, 9 Pd at 2.70 to 2.87", "Pd65": "F66 2.07, Pd53 2.54, Pd52 2.57, Pd49 2.79", "F67": "Pd49 2.19, Pd54 2.26"}, "bader_charges_e": {"Pd50": 0.1, "Pd54": 0.15, "Pd65": 0.42, "F67": -0.66}, "moments_muB": {"cell": 27.01, "Pd50": 0.41, "Pd54": 0.45, "Pd65": 0.63, "F67": 0.09}, "work_function_eV": 5.49, "dipole_e_Å": -0.13}, {"state": "the path's end", "is": "a minimum", "energy_eV": -0.7, "lengths_Å": {"Pd65–F67": 1.98, "Pd54–F67": 3.53, "Pd50–F67": 3.76}, "bonded_neighbours_Å": {"Pd50": "9 Pd at 2.72 to 2.76", "Pd54": "9 Pd at 2.73 to 2.76", "Pd65": "F67 1.98, F66 1.98, Pd52 2.59, Pd53 2.59", "F67": "Pd65 1.98, Pd49 2.16"}, "bader_charges_e": {"Pd50": -0.01, "Pd54": -0.01, "Pd65": 0.6, "F67": -0.63}, "moments_muB": {"cell": 26.25, "Pd50": 0.38, "Pd54": 0.37, "Pd65": 0.23, "F67": 0.05}, "work_function_eV": 5.54, "dipole_e_Å": -0.16}, {"state": "the surface after the step", "is": "a minimum", "bonded_neighbours_Å": {"Pd50": "9 Pd at 2.75 to 2.76", "Pd54": "9 Pd at 2.75 to 2.76"}, "bader_charges_e": {"Pd50": -0.04, "Pd54": -0.04}, "moments_muB": {"cell": 25.02, "Pd50": 0.33, "Pd54": 0.33}, "work_function_eV": 5.27, "cell's_moment_by_method_muB": {"r²SCAN+rVV10": 25.0, "rev-vdW-DF2": 0.0, "RPBE": 0.0}, "dipole_e_Å": 0.0}, {"state": "the leaving gas", "is": "a molecule of PdF₂", "lengths_Å": {"Pd65–F67": 1.87}, "bonded_neighbours_Å": {"Pd65": "F66 1.87, F67 1.87", "F67": "Pd65 1.87"}, "bader_charges_e": {"Pd65": 1.12, "F67": -0.56}, "moments_muB": {"molecule": 2.0, "Pd65": 1.49, "F66": 0.25, "F67": 0.25}, "homo_lumo_gap_eV": {"r²SCAN+rVV10": 0.71}}]}, "structures": {"about": "Positions in Å of the reacting groups and the atoms that hold them, with the vacuum along +z. The minima and saddles are r²SCAN+rVV10's. The slab is periodic in its plane, so two bonded atoms may be printed a cell apart.", "the path's start": "Pd49 0.02 6.26 12.81; Pd50 -1.42 8.76 12.74; Pd52 1.35 3.87 12.65; Pd53 2.81 6.41 12.64; Pd54 1.43 8.78 12.74; Pd56 4.11 3.98 12.84; Pd65 1.83 5.29 14.71; F66 3.63 4.28 14.94; F67 0.01 7.92 14.28", "the saddle": "Pd49 0.01 6.27 12.77; Pd50 -1.40 8.74 12.74; Pd52 1.35 3.88 12.67; Pd53 2.81 6.41 12.63; Pd54 1.43 8.77 12.75; Pd56 4.11 3.98 12.84; Pd65 1.79 5.37 14.72; F66 3.56 4.31 14.93; F67 0.16 7.78 14.34", "the path's end": "Pd49 -0.02 6.37 12.77; Pd50 -1.38 8.74 12.72; Pd52 1.36 3.92 12.70; Pd53 2.79 6.39 12.70; Pd54 1.39 8.75 12.72; Pd56 4.15 3.96 12.77; Pd65 2.02 5.18 14.86; F66 3.73 4.18 14.89; F67 0.31 6.18 14.90"}, "notes_on_the_results": {"doubts": ["r²SCAN+rVV10 makes this slab magnetic, which is probably an artefact of the functional, and an adsorbate that quenches its moments pays for that."]}, "run_times": ["search for an adatom's site with the learned potential PET-MAD and D3(BJ), 2 runs (67 atoms): 313 to 507 s each on 16 vCPUs (Intel Xeon).", "r²SCAN+rVV10 relaxation, with the learned potential PET-MAD choosing the steps, 8 runs (64 to 67 atoms): 439 to 2,088 s each on 16 vCPUs (AMD EPYC, Intel Xeon, Intel Xeon 6975P-C).", "r²SCAN+rVV10 single point, with a search for lower electronic states, 11 runs (64 to 67 atoms): 442 to 1,572 s each on 16 vCPUs (AMD EPYC, AMD EPYC 9755, Intel Xeon, Intel Xeon 6975P-C).", "r²SCAN+rVV10 relaxations of a molecule in the DFT code, from several shapes and spins (3 atoms): 2,294 s on 8 vCPUs (Intel Xeon).", "search for the step's paths with the learned potential PET-MAD and D3(BJ) (67 atoms): 449 s on 16 vCPUs (AMD EPYC).", "starts for a second search with the learned potential PET-MAD and D3(BJ) (67 atoms): 283 s on 8 vCPUs (AMD EPYC).", "searches for saddles and their ends with a learned potential, and not DFT (67 atoms): 11 s on one shared H100.", "single points on a second search's paths with the learned potential PET-MAD and D3(BJ) (67 atoms): 23 s on 4 vCPUs (Intel Xeon).", "r²SCAN+rVV10 search for saddles and their ends in the DFT code, with the learned potential PET-MAD choosing the steps (67 atoms): 4,264 s on 16 vCPUs (Intel Xeon).", "r²SCAN+rVV10 relaxation of a molecule in the DFT code, with the learned potential PET-MAD choosing the steps, 2 runs (3 atoms): 293 to 523 s each on 8 vCPUs (Intel Xeon).", "r²SCAN+rVV10 single point of a molecule in the DFT code, with a search for lower electronic states, 2 runs (3 atoms): 118 to 130 s each on 8 vCPUs (AMD EPYC, Intel Xeon).", "rev-vdW-DF2 single point of a molecule in the DFT code, with a search for lower electronic states (3 atoms): 308 s on 8 vCPUs (Intel Xeon).", "RPBE single point of a molecule in the DFT code, with a search for lower electronic states (3 atoms): 154 s on 8 vCPUs (Intel Xeon).", "rev-vdW-DF2 single point, with a search for lower electronic states, 2 runs (67 atoms): 262 to 363 s each on 16 vCPUs (AMD EPYC, Intel Xeon 6975P-C).", "RPBE single point, with a search for lower electronic states, 2 runs (67 atoms): 404 to 443 s each on 16 vCPUs (Intel Xeon, Intel Xeon 6975P-C).", "rev-vdW-DF2 single points on 3 structures in the DFT code, with a search for lower electronic states (67 atoms): 1,721 s on 16 vCPUs (Intel Xeon).", "RPBE single points on 3 structures in the DFT code, with a search for lower electronic states (67 atoms): 1,060 s on 16 vCPUs (Intel Xeon).", "r²SCAN+rVV10 force constants by finite differences in the DFT code, 4 runs (64 to 67 atoms): 2,847 to 6,893 s each on 16 vCPUs (Intel Xeon).", "r²SCAN+rVV10 force constants by finite differences in the DFT code (3 atoms): 757 s on 8 vCPUs (Intel Xeon)."]}